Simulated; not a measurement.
{"formula": "SrCuF4", "space_group": "Cmc2_1", "property": "relaxed structure and formation energy", "method": {"name": "r²SCAN", "program": "dft", "known_error": "On oxides and halides in our tests, it missed measured formation enthalpies by 0.07 eV per atom and volumes by 1% on average. Its competing phases and elements may have used any of our builds. Put on one zero, their energies agreed within 0.13 meV per atom in nine of ten, but about one magnetic run in fifty ended in another state."}, "notes": ["DFT took every step of the relaxation. No distortion of lower symmetry was looked for, except any that an order of spins or orbitals brings, so the crystal may be unstable against one.", "The hull is built from a list of measured and predicted phases of these elements, in the same method. Most of those were relaxed by a learned potential and then loosely by DFT, which in a few left the potential's cell as it was.", "In our tests the cohesive energies of 22 transition metals missed by 0.4 eV per atom on average, and a compound carries its elements' errors in proportion.", "A label such as F1 counts that element's sites, in the structure's order.", "The formation energy is relative to fcc Sr (ferromagnetic in r²SCAN, unlike the real metal; the moments lower that metal by about 8 meV per Sr atom), fcc Cu and F₂ molecules.", "Its gap is called direct or indirect in the zone of the magnetic cell, which is twice as large as the crystal's primitive cell and folds its bands.", "r²SCAN can choose the wrong magnetic order, or give one to a crystal that really has none."], "caution": "Some of these results are doubtful; see the notes after them.", "values": {"formation_energy_eV_per_atom": -3.013, "energy_above_hull_meV_per_atom": 42, "cohesive_energy_eV_per_atom": 4.55, "band_gap_eV": 1.3, "gap_is_direct": false, "least_direct_gap_eV": 1.39, "density_g_per_cm3": 4.61, "volume_Å3_per_atom": 13.63, "magnetic_order": "antiferromagnetic", "kind_of_order_is_decided_in_this_method": true, "net_moment_μB_per_formula_unit": 0.0, "dimensions_of_bonding": 3, "is_polar": true, "nearest_neighbours_Å": {"Cu–F": 1.86, "Sr–F": 2.48}, "neighbours": {"Sr": "9 F at 2.48 to 2.72 Å", "Cu": "6 F at 1.86 to 2.29 Å [CuF₆ octahedron, uneven bonds, angles 74 to 106°]", "F1": "2 Cu at 1.96 Å (171° apart) and 1 Sr at 2.67 Å", "F2": "1 Cu at 1.91 Å and 3 Sr (1 at 2.48 and 2 at 2.54 Å)", "F3": "1 Cu at 2.18 Å and 3 Sr (2 at 2.49 and 1 at 2.72 Å)", "F4": "2 Cu at 1.86 and 2.29 Å (129° apart) and 2 Sr at 2.68 Å"}, "shortest_distances_of_other_pairs_Å": {"Sr–Cu": 3.42, "Cu–Cu": 3.76, "Sr–Sr": 3.91}, "lowest_mixture_of_other_formulas": [{"formula": "Sr2CuF6", "space_group": "Cmce", "share_of_atoms": 0.75, "formation_energy_eV_per_atom": -3.448, "structure_is_from": "the Materials Project"}, {"formula": "CuF2", "space_group": "P2_1/c", "share_of_atoms": 0.25, "formation_energy_eV_per_atom": -1.833, "structure_is_from": "the Materials Project"}], "energy_above_that_mixture_meV_per_atom": 32}, "measured": ["Measured on SrCuF4 (I4/mcm): volume 14.16 Å³/atom (diffraction)."], "structure": {"cell": {"a": 3.912, "b": 14.409, "c": 5.801}, "sites": [["Sr", "4a", 0, 0.1611, 0], ["Cu", "4a", 0, 0.4172, 0.0581], ["F", "4a", 0, 0.0812, 0.5852], ["F", "4a", 0, 0.3053, 0.2346], ["F", "4a", 0, 0.3242, 0.7627], ["F", "4a", 0, 0.4635, 0.4361]], "relaxed_in": "r²SCAN", "before_relaxation": {"source": "a calculated one from the Open Quantum Materials Database", "space_group": "Cmc2_1", "cell": {"a": 4.091, "b": 13.477, "c": 5.432}, "sites": [["Sr", "4a", 0, 0.1445, 0], ["Cu", "4a", 0, 0.4048, 0.0443], ["F", "4a", 0, 0.081, 0.5491], ["F", "4a", 0, 0.29, 0.2639], ["F", "4a", 0, 0.3284, 0.7423], ["F", "4a", 0, 0.4729, 0.3607]]}}, "notes_on_the_results": {"notes": ["The crystal's relaxation moved far from the starting structure.", "Through its 9 F, Sr shares faces with 2 Sr and 2 Cu, edges with 4 Sr and 1 Cu, and corners with 4 Cu. Through its 6 F, Cu shares faces with 2 Sr, an edge with 1 Sr, and corners with 4 Sr and 4 Cu (Cu–F–Cu 129 to 171°).", "Started from a learned potential's guess instead, DFT relaxes the crystal into another form, which isn't clearly lower.", "The crystal lies 42 meV per atom above another structure of this formula, a measured one (COD 1534089) in space group I4/mcm. That structure has a formation energy of −3.055 eV per atom and 14.2 Å³ per atom, and is listed with 12 atoms in its primitive cell. On its own mesh of k-points, that structure's gap is 2.4 eV in r²SCAN (a full calculation may find another magnetic order, and a gap that differs by about 1 eV).", "Without a U, the gap in r²SCAN of a compound with moments on an open d shell can be several times too narrow."]}, "run_times": {"relaxation_and_ground_state": ["The learned potential PET-MAD, first guess at the structure, which DFT may not use (12 atoms): 16 s on 4 vCPUs (AMD EPYC).", "r²SCAN single point, 14 runs (12 atoms): from 11 s (144 k-points, light settings) to 39 s (240 k-points, spin-polarised) on 4 vCPUs (AMD EPYC), summing to 5.4 min.", "r²SCAN single point, 18 runs (spin-polarised): from 11 s (24 atoms, 72 k-points, light settings) to 27 s (24 atoms, 120 k-points) on 16 vCPUs, summing to 5.1 min.", "r²SCAN relaxation, 5 runs (spin-polarised): from 14 s (12 atoms, 144 k-points, 4 steps) to 44 s (12 atoms, 120 k-points, 13 steps) on 16 vCPUs, summing to 2.1 min.", "r²SCAN single point with band energies, 3 runs (24 atoms, 120 k-points, spin-polarised): from 29 s (bands at 11 k-points) to 63 s (bands at 92 k-points) on 16 vCPUs (AMD EPYC), summing to 2.3 min.", "Together these used 2.9 vCPU-hours."]}}